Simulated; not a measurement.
{"formula": "Sr2TiO4", "space_group": "P2_1/c", "property": "band gap under pressure", "method": {"name": "r²SCAN, from cells of slightly less and more volume with the shape and atoms relaxed, at 0 K", "program": "dft", "known_error": "In our tests of r²SCAN on nine mostly stiff crystals without moments, the gap's dE/d ln V was on average 1.0 eV from the measured one and its dE/dP 7 meV per GPa, though a soft crystal's error per GPa can be many times that."}, "notes": ["The remaining notes are on the crystal's structure and ground state.", "In a wide-gap oxide of Ti, V, Nb, Ta, Mo or W, the gap in r²SCAN is typically 0 to 15% below the measured edge of absorption, by our tests."], "values": {"gap_slope_with_pressure_meV_per_GPa": 34.9, "gap_slope_with_log_volume_eV": -2.96, "least_direct_gap_slope_with_log_volume_eV": -3.75, "hydrostatic_bulk_modulus_GPa": 84.6}, "structure": {"cell": {"a": 5.956, "b": 7.296, "c": 11.12, "beta": 116.27}, "sites": [["Sr", "4e", 0.0107, 0.0014, 0.2974], ["Sr", "4e", 0.2877, 0.6541, 0.5668], ["Ti", "4e", 0.3548, 0.2176, 0.5832], ["O", "4e", 0.1425, 0.1651, 0.1366], ["O", "4e", 0.2648, 0.5175, 0.0547], ["O", "4e", 0.2839, 0.1667, 0.9249], ["O", "4e", 0.3147, 0.7443, 0.7991]], "relaxed_in": "r²SCAN", "starting_structure": "a guess, made by putting other elements into another crystal's structure, and relaxing or resizing it with learned potentials"}, "ground_state": {"method": "r²SCAN", "program": "dft", "energy_above_hull_meV_per_atom": 34, "band_gap_eV": 4.89, "magnetic_order": "none"}, "notes_on_the_results": {"notes": ["With 2% less and more volume (steps of 0.02 in ln V), and the shape and atoms relaxed, the pressure changes by +1.77 and −1.61 GPa, which is a bulk modulus of 84.6 GPa. Each 1% of volume changes a by 0.36%, b by 0.29% and c by 0.39%, and the angles too.", "The r²SCAN gap changes by +56 meV when squeezed and by −62 meV when stretched, so dE/d ln V is −2.96 eV and dE/dP is 34.9 meV per GPa.", "The least direct gap changes by +72 meV when squeezed and by −78 meV when stretched, so its dE/d ln V is −3.75 eV and its dE/dP is 44.3 meV per GPa.", "The remaining notes are on the crystal's structure and ground state.", "The crystal lies 34 meV per atom above another structure of this formula, a measured one (COD 1517788) in space group I4/mmm."]}, "run_times": {"this_property": ["r²SCAN relaxation in a fixed cell, 7 runs (28 atoms, 90 k-points): from 20 s (2 steps) to 61 s (4 steps) on 16 vCPUs, summing to 4.3 min.", "r²SCAN single point with band energies, 3 runs (28 atoms, 24 k-points, bands at 29 k-points): 12 to 13 s each on 16 vCPUs (AMD EPYC), summing to 38 s.", "Together these used 79 vCPU-minutes."]}}